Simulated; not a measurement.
{"series": "AlN with n Mg on cation sites and n Ti on cation sites, in a cell of 48 formula units, as a film at -1% strain", "what_changes": "the number n", "about": "These values are gathered from the members' own records, and the series may have further members that aren't given here. A pair of members is compared in the methods that have both. The methods disagree on it if two put it in opposite orders, each by more than any stated margin, and it's otherwise too close to tell if one is within that margin. Signs are counted likewise. A percentage is null where the mean size is within the margin. Agreement between methods doesn't show that they're right.", "quantities": [{"quantity": "the wurtzite phase's gap, in eV", "methods_and_checks": ["DFT, from structures that the learned potential PET-MAD proposed. Each semilocal functional has its own relaxations, and any other method is a single point on those of r²SCAN+rVV10. A film is a bulk cell, strained from its own composition's stress-free wurtzite phase. The gap counts a defect's level. The nearest checks against measurements follow. The HSE06 gap, against AlScN, AlBN, AlYN and ZnMgO films: 12% off on 13 values (mark 10%); the changes are 39% off; 7 of 8 go the right way. This missed our marks."], "members": [{"member": "n = 0 (Al48N48)", "r²SCAN+rVV10": 5.11, "r²SCAN": 5.12, "PBEsol": 4.32, "LDA": 4.63, "HSE06": 5.85, "G₀W₀@r²SCAN": 6.65}, {"member": "n = 4 (Al40Mg4Ti4N48)", "r²SCAN+rVV10": 2.33, "r²SCAN": 2.33, "PBEsol": 2.03, "LDA": 2.02, "HSE06": 3.25}, {"member": "n = 8 (Al32Mg8Ti8N48)", "r²SCAN+rVV10": 1.79, "r²SCAN": 1.79, "PBEsol": 1.53, "LDA": 1.51, "HSE06": 2.7}], "agreement": {"margin": 0.03, "all methods": {"on_each_member's_sign": {"agree": 3, "disagree": 0}, "on_each_pair's_order": {"agree": 3, "disagree": 0}}, "r²SCAN against r²SCAN+rVV10": {"on_each_member's_sign": {"agree": 3, "disagree": 0}, "on_each_pair's_order": {"agree": 3, "disagree": 0}, "mean_difference": 0.00333, "mean_absolute_difference_as_percent_of_the_mean_size": 0.1, "mean_absolute_difference_in_changes_between_members_as_percent_of_their_mean_size": 0.3}, "PBEsol against r²SCAN+rVV10": {"on_each_member's_sign": {"agree": 3, "disagree": 0}, "on_each_pair's_order": {"agree": 3, "disagree": 0}, "mean_difference": -0.45, "mean_absolute_difference_as_percent_of_the_mean_size": 14.6, "mean_absolute_difference_in_changes_between_members_as_percent_of_their_mean_size": 16.0}, "LDA against r²SCAN+rVV10": {"on_each_member's_sign": {"agree": 3, "disagree": 0}, "on_each_pair's_order": {"agree": 3, "disagree": 0}, "mean_difference": -0.357, "mean_absolute_difference_as_percent_of_the_mean_size": 11.6, "mean_absolute_difference_in_changes_between_members_as_percent_of_their_mean_size": 6.0}, "HSE06 against r²SCAN+rVV10": {"on_each_member's_sign": {"agree": 3, "disagree": 0}, "on_each_pair's_order": {"agree": 3, "disagree": 0}, "mean_difference": 0.857, "mean_absolute_difference_as_percent_of_the_mean_size": 27.8, "mean_absolute_difference_in_changes_between_members_as_percent_of_their_mean_size": 5.4}}}, {"quantity": "the barrier to uniform reversal by the layered hexagonal structure, in meV per formula unit", "methods_and_checks": ["DFT, from structures that the learned potential PET-MAD proposed. Each semilocal functional has its own relaxations, and any other method is a single point on those of r²SCAN+rVV10. A film is a bulk cell, strained from its own composition's stress-free wurtzite phase. A barrier is its top over the starting state, so it leaves out the larger climb from any lower structure on the way. Barriers have no measured values. The nearest checks against measurements follow, for r²SCAN+rVV10. The steepest slope of a uniform reversal's energy against its polarisation, in stress-free cells, against alloy films' coercive fields: 4.0 times as large on 9 values (mark 50%). This missed our marks. In clamped AlScN it's 6 times. Films switch by nuclei and moving walls. That slope's relative changes, against those of coercive fields: the changes are 39% off; 12 of 14 go the right way. This met our marks."], "members": [{"member": "n = 0 (Al48N48)", "r²SCAN+rVV10": 519.0, "r²SCAN": 522.8, "PBEsol": 478.8, "LDA": 490.9, "HSE06": 514.1, "RPA@r²SCAN": 517.4}, {"member": "n = 4 (Al40Mg4Ti4N48)", "r²SCAN+rVV10": 395.1, "r²SCAN": 400.5, "PBEsol": 357.2, "LDA": 361.5, "HSE06": 391.3}, {"member": "n = 8 (Al32Mg8Ti8N48)", "r²SCAN+rVV10": 327.6, "r²SCAN": 335.3, "PBEsol": 292.2, "LDA": 289.2, "HSE06": 326.7}], "agreement": {"margin": 2.0, "all methods": {"on_each_member's_sign": {"agree": 3, "disagree": 0}, "on_each_pair's_order": {"agree": 3, "disagree": 0}}, "r²SCAN against r²SCAN+rVV10": {"on_each_member's_sign": {"agree": 3, "disagree": 0}, "on_each_pair's_order": {"agree": 3, "disagree": 0}, "mean_difference": 5.63, "mean_absolute_difference_as_percent_of_the_mean_size": 1.4, "mean_absolute_difference_in_changes_between_members_as_percent_of_their_mean_size": 2.0}, "PBEsol against r²SCAN+rVV10": {"on_each_member's_sign": {"agree": 3, "disagree": 0}, "on_each_pair's_order": {"agree": 3, "disagree": 0}, "mean_difference": -37.8, "mean_absolute_difference_as_percent_of_the_mean_size": 9.1, "mean_absolute_difference_in_changes_between_members_as_percent_of_their_mean_size": 2.5}, "LDA against r²SCAN+rVV10": {"on_each_member's_sign": {"agree": 3, "disagree": 0}, "on_each_pair's_order": {"agree": 3, "disagree": 0}, "mean_difference": -33.4, "mean_absolute_difference_as_percent_of_the_mean_size": 8.1, "mean_absolute_difference_in_changes_between_members_as_percent_of_their_mean_size": 5.4}, "HSE06 against r²SCAN+rVV10": {"on_each_member's_sign": {"agree": 3, "disagree": 0}, "on_each_pair's_order": {"agree": 3, "disagree": 0}, "mean_difference": -3.2, "mean_absolute_difference_as_percent_of_the_mean_size": 0.8, "mean_absolute_difference_in_changes_between_members_as_percent_of_their_mean_size": 2.1}}}, {"quantity": "the barrier on the lowest free path found, in meV per formula unit", "methods_and_checks": ["DFT, from structures that the learned potential PET-MAD proposed. Each semilocal functional has its own relaxations, and any other method is a single point on those of r²SCAN+rVV10. A film is a bulk cell, strained from its own composition's stress-free wurtzite phase. A barrier is its top over the starting state, so it leaves out the larger climb from any lower structure on the way. On a free path the rows of atoms needn't reverse in step, so its barrier depends on the cell's size. The main method is r²SCAN+rVV10. The other methods have only the saddle that is highest in the main one. Barriers have no measured values. The nearest checks against measurements follow, for r²SCAN+rVV10. The steepest slope of a uniform reversal's energy against its polarisation, in stress-free cells, against alloy films' coercive fields: 4.0 times as large on 9 values (mark 50%). This missed our marks. In clamped AlScN it's 6 times. Films switch by nuclei and moving walls. That slope's relative changes, against those of coercive fields: the changes are 39% off; 12 of 14 go the right way. This met our marks."], "members": [{"member": "n = 0 (Al48N48)", "r²SCAN+rVV10": 101.4, "r²SCAN": 97.4, "PBEsol": 99.2, "LDA": 103.2, "HSE06": 98.3}, {"member": "n = 4 (Al40Mg4Ti4N48)", "r²SCAN+rVV10": 83.5, "r²SCAN": 79.9, "PBEsol": 81.2, "LDA": 84.5, "HSE06": 79.9}, {"member": "n = 8 (Al32Mg8Ti8N48)", "r²SCAN+rVV10": 74.2, "r²SCAN": 71.8, "PBEsol": 70.2, "LDA": 72.9, "HSE06": 70.8}], "agreement": {"margin": 2.0, "all methods": {"on_each_member's_sign": {"agree": 3, "disagree": 0}, "on_each_pair's_order": {"agree": 3, "disagree": 0}}, "r²SCAN against r²SCAN+rVV10": {"on_each_member's_sign": {"agree": 3, "disagree": 0}, "on_each_pair's_order": {"agree": 3, "disagree": 0}, "mean_difference": -3.33, "mean_absolute_difference_as_percent_of_the_mean_size": 3.9, "mean_absolute_difference_in_changes_between_members_as_percent_of_their_mean_size": 5.9}, "PBEsol against r²SCAN+rVV10": {"on_each_member's_sign": {"agree": 3, "disagree": 0}, "on_each_pair's_order": {"agree": 3, "disagree": 0}, "mean_difference": -2.83, "mean_absolute_difference_as_percent_of_the_mean_size": 3.3, "mean_absolute_difference_in_changes_between_members_as_percent_of_their_mean_size": 6.6}, "LDA against r²SCAN+rVV10": {"on_each_member's_sign": {"agree": 3, "disagree": 0}, "on_each_pair's_order": {"agree": 3, "disagree": 0}, "mean_difference": 0.5, "mean_absolute_difference_as_percent_of_the_mean_size": 1.6, "mean_absolute_difference_in_changes_between_members_as_percent_of_their_mean_size": 11.4}, "HSE06 against r²SCAN+rVV10": {"on_each_member's_sign": {"agree": 3, "disagree": 0}, "on_each_pair's_order": {"agree": 3, "disagree": 0}, "mean_difference": -3.37, "mean_absolute_difference_as_percent_of_the_mean_size": 3.9, "mean_absolute_difference_in_changes_between_members_as_percent_of_their_mean_size": 1.8}}}, {"quantity": "the polarisation that reverses by the layered hexagonal structure, in μC/cm²", "methods_and_checks": ["DFT, from structures that the learned potential PET-MAD proposed. Each semilocal functional has its own relaxations, and any other method is a single point on those of r²SCAN+rVV10. A film is a bulk cell, strained from its own composition's stress-free wurtzite phase. The nearest checks against measurements follow, for r²SCAN+rVV10. The polarisation, against the remanent one of AlScN, AlBN, AlYN, AlGdN, GaScN and ZnMgO films: 7% off on 15 values (mark 10%); the changes are 37% off; 6 of 6 go the right way. This met our marks."], "members": [{"member": "n = 0 (Al48N48)", "r²SCAN+rVV10": 139.8, "r²SCAN": 139.5, "PBEsol": 138.8, "LDA": 141.1}, {"member": "n = 4 (Al40Mg4Ti4N48)", "r²SCAN+rVV10": 134.2, "r²SCAN": 134.0, "PBEsol": 133.1, "LDA": 135.2}, {"member": "n = 8 (Al32Mg8Ti8N48)", "r²SCAN+rVV10": 129.8, "r²SCAN": 129.7, "PBEsol": 128.8, "LDA": 130.6}], "agreement": {"margin": 0.3, "all methods": {"on_each_member's_sign": {"agree": 3, "disagree": 0}, "on_each_pair's_order": {"agree": 3, "disagree": 0}}, "r²SCAN against r²SCAN+rVV10": {"on_each_member's_sign": {"agree": 3, "disagree": 0}, "on_each_pair's_order": {"agree": 3, "disagree": 0}, "mean_difference": -0.2, "mean_absolute_difference_as_percent_of_the_mean_size": 0.1, "mean_absolute_difference_in_changes_between_members_as_percent_of_their_mean_size": 2.0}, "PBEsol against r²SCAN+rVV10": {"on_each_member's_sign": {"agree": 3, "disagree": 0}, "on_each_pair's_order": {"agree": 3, "disagree": 0}, "mean_difference": -1.03, "mean_absolute_difference_as_percent_of_the_mean_size": 0.8, "mean_absolute_difference_in_changes_between_members_as_percent_of_their_mean_size": 1.0}, "LDA against r²SCAN+rVV10": {"on_each_member's_sign": {"agree": 3, "disagree": 0}, "on_each_pair's_order": {"agree": 3, "disagree": 0}, "mean_difference": 1.03, "mean_absolute_difference_as_percent_of_the_mean_size": 0.8, "mean_absolute_difference_in_changes_between_members_as_percent_of_their_mean_size": 5.0}}}]}